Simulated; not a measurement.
{"film": "amorphous La₂O₃", "guest": "Sc", "method": "Plane-wave PAW r²SCAN, at Γ and 330 eV, with one added atom in a few amorphous cells. The cells were quenched by a learned potential, or built by bond switching with an assumed chemistry and annealed by one, and then relaxed by DFT.", "no_result": "During the searches the film partly crystallised in every cell, so there is no value for the glass.", "run_times": ["a relaxation of the film alone, in r²SCAN at the searches' cutoff, in the DFT code, 3 runs (105 atoms): 26 to 47 s each on 4 vCPUs (AMD EPYC).", "the guest's starting places, by geometry alone, 3 runs: 11 to 12 s each on 4 vCPUs (Intel Xeon).", "relaxations with a learned potential, and not DFT, 24 runs (106 atoms): 4 to 19 s each on one shared H100.", "relaxations at each charge, in r²SCAN at the searches' cutoff, in the DFT code, 3 runs (106 atoms): 116 to 149 s each on one H100.", "further relaxations at one charge, in r²SCAN at the searches' cutoff, in the DFT code, 3 runs (106 atoms): 4,474 to 13,585 s each on 8 vCPUs (AMD EPYC, Intel Xeon).", "a stretch of the search for hops, in r²SCAN at the searches' cutoff, in the DFT code, 14 runs (106 atoms): 3 to 10,052 s each on 16 vCPUs (AMD EPYC, AMD EPYC 9755, Intel Xeon, Intel Xeon 6975P-C).", "searches for saddles and their ends with a learned potential, and not DFT, 6 runs (106 atoms): 773 to 1,146 s each on one shared H100.", "saddles from proposed paths, in r²SCAN at the searches' cutoff, in the DFT code, 2 runs (106 atoms): 8,823 to 14,980 s each on 8 vCPUs (AMD EPYC 9755).", "a stretch of the search for hops, in r²SCAN at the searches' cutoff, in the DFT code, 3 runs (106 atoms): 389 to 912 s each on one H100.", "relaxations at each charge, in r²SCAN at the searches' cutoff, in the DFT code, 4 runs (106 atoms): 2 to 906 s each on 4 vCPUs (AMD EPYC 9755).", "single points in r²SCAN, with the search for lower states, in the DFT code, 15 runs (105 to 106 atoms): 84 to 957 s each on 8 vCPUs (AMD EPYC 9755, Intel Xeon 6975P-C, Intel Xeon Platinum 8259CL).", "single points in r²SCAN, then r²SCAN+rVV10, then PBEsol, with the search for lower states, in the DFT code, 9 runs (105 to 106 atoms): 83 to 278 s each on 8 vCPUs (AMD EPYC, AMD EPYC 9755, Intel Xeon 6975P-C).", "single points in HSE06, then DD-PBE0, with the search for lower states, in the DFT code, 6 runs (106 atoms): 16 to 24 s each on one H100.", "single points in HSE06, then DD-PBE0, with the search for lower states, in the DFT code, 3 runs (105 atoms): 14 to 15 s each on one H200.", "relaxations of the film with the guest taken out, in r²SCAN at the searches' cutoff, in the DFT code, 6 runs (105 atoms): 288 to 871 s each on 4 vCPUs (AMD EPYC 9755).", "bands that could complete a lower chain, in r²SCAN at the searches' cutoff, in the DFT code (106 atoms): 46 s on one H100.", "the free atom in r²SCAN, in the DFT code (1 atoms): 70 s on 8 vCPUs (AMD EPYC).", "the free atom in r²SCAN+rVV10, in the DFT code (1 atoms): 98 s on 8 vCPUs (AMD EPYC).", "the free atom in PBEsol, in the DFT code (1 atoms): 54 s on 8 vCPUs (AMD EPYC).", "the free atom in HSE06, in the DFT code (1 atoms): 101 s on 8 vCPUs (AMD EPYC).", "the free atom in DD-PBE0, in the DFT code (1 atoms): 126 s on 8 vCPUs (AMD EPYC).", "the guest's own crystal, relaxed in r²SCAN, in the DFT code (2 atoms): 36 s on 8 vCPUs (AMD EPYC).", "the guest's own crystal, relaxed in r²SCAN+rVV10, in the DFT code (2 atoms): 35 s on 8 vCPUs (AMD EPYC).", "the guest's own crystal, relaxed in PBEsol, in the DFT code (2 atoms): 18 s on 8 vCPUs (AMD EPYC)."]}